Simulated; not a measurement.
{"formula": "Y2MgF8", "space_group": "C2/m", "property": "large polarons", "method": {"name": "r²SCAN, by Fröhlich's model and Feynman's solution of it, from the band masses, the Born charges and the vibrations at Γ", "program": "dft", "known_error": "In our tests on six simple semiconductors and halides, the electrons' coupling lay within 20% of the value that follows from measurements in five (listed by Devreese, arXiv:cond-mat/0004497) and was half of it in CuCl (whose measured phonon we took from memory), and holes, edges of d or f bands and compounds of Pb, Bi or Po weren't tested."}, "notes": ["Masses are in electron masses, at the polar phonons' energy from each band edge, and α is the Fröhlich coupling. The model leaves out short-range forces, which can trap a carrier whatever its α.", "Here k is in the reciprocal vectors of the cell that is given.", "The remaining notes are on the crystal's structure and ground state.", "The gap of a halide in r²SCAN is typically 25 to 35% too narrow, by our tests."], "caution": "The crystal's structure or ground state is in some doubt; see the notes after the results.", "structure": {"cell": {"a": 9.401, "b": 7.015, "c": 4.549, "beta": 108.85}, "sites": [["Y", "4i", 0.3238, 0, 0.6205], ["Mg", "2a", 0, 0, 0], ["F", "4i", 0.1328, 0, 0.7631], ["F", "4i", 0.4191, 0, 0.2003], ["F", "8j", 0.1432, 0.1909, 0.2663]], "relaxed_in": "r²SCAN", "starting_structure": "a calculated one from the Alexandria database"}, "values": {"electron_frohlich_coupling": 4.1, "electron_polaron_binding_meV": 239, "electron_polaron_mass_m_e": 1.9, "hole_frohlich_coupling": null, "hole_polaron_binding_meV": null, "hole_polaron_mass_m_e": null, "mean_longitudinal_polar_phonon_meV": 55}, "ground_state": {"method": "r²SCAN", "program": "dft", "energy_above_hull_meV_per_atom": 41, "magnetic_order": "none"}, "notes_on_the_results": {"notes": ["ε∞ is 2.26 and ε₀ is 8.29, and 1/ε∞ − 1/ε₀, as a mean over directions, is 0.321. The longitudinal polar modes that screen most lie between 32 and 82 meV.", "Electrons, at Γ: the conductivity mass is 0.70, and α uses ⟨√m⟩² = 0.64. Summed over the polar modes, α is 4.10, and with a mean phonon of 55 meV the length √(ħ/2mω) is 10.4 Å. The polaron is bound by 239 meV, and its mass is 1.9.", "Holes, at a point near k = (0, 0.5, 0): the conductivity mass is 9.8, and α uses ⟨√m⟩² = 16. Summed over the polar modes, α is 19.66, and with a mean phonon of 56 meV the length √(ħ/2mω) is 2.1 Å. The polaron is bound by 2460 meV, and its mass is 65000. With the band's anisotropy, the coupling adds to the polaron's mass, to first order, as α = 33.31 would in a round band. By direction and band, the masses run from about 2.8 to 100 or more, so one mass stands for them only roughly. The polaron's binding and mass are unsure, since so strongly coupled a carrier may well trap itself and hop, which a large polaron's model doesn't describe. Many carriers would lie further from the edge than the band was followed, so the conductivity mass and the polaron's mass are rough. None of these numbers for the holes counts as a value, since in r²SCAN another valley at the zone-boundary point k = (0, 0, 0.5), or a flat stretch of the band, lies within 0.05 eV of their edge, and the model leaves that out.", "Each band within 0.12 eV of an edge is calculated out to 0.4 Å⁻¹ from it, and interpolated smoothly between the calculated directions. The conductivity mass is from the carriers' mean squared speed in those bands, by Boltzmann's weights. Their kT is set to two fifths of the phonons' energy, so that a parabolic band's current would be carried at that energy.", "For the coupling and the range of masses, a band is taken as a parabola in each direction, which understates α and the polaron's mass where it flattens further out. Where it doesn't reach the phonons' energy, the parabola is fitted where it comes nearest to that, and is rough. In the coupling, a split-off band counts by its Boltzmann factor at 300 K, or is left out if it's over 0.04 eV away and flat in some direction. A polaron's mass is the conductivity mass times the factor that Feynman's whole solution gives for the ellipsoid that best fits its band.", "The remaining notes are on the crystal's structure and ground state.", "Learned potentials relaxed some other structures of this formula and put them higher, and DFT didn't calculate them, so one may still be lower."]}, "run_times": {"this_property": ["r²SCAN DFPT Γ-point phonons, permittivity and Born charges with their ground state (11 atoms, 75 k-points, further k-points of its own for the field's response): 37 s on 16 vCPUs (Intel Xeon).", "r²SCAN single point with band energies, 5 runs (11 atoms, 75 k-points): from 4 s (bands at 1 k-point) to 13 s (bands at 105 k-points) on 4 vCPUs (Intel Xeon), summing to 38 s.", "r²SCAN single point with band energies (11 atoms, 75 k-points, bands at 196 k-points): 11 s on 16 vCPUs (Intel Xeon).", "Together these used 15 vCPU-minutes."]}}